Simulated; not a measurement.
{"formula": "C14H28Cu2O20", "space_group": "P-1", "property": "surface energy and band edges", "of": {"face": "(0 2 1)", "termination": "H, with H at 0.13 Å and H3O at 0.35 Å beneath it as cut"}, "method": {"name": "r²SCAN+rVV10 on a slab", "program": "dft"}, "notes": ["The cut parts a slightly buckled plane of atoms, and a face that ends in the whole plane can have very different values.", "The cut breaks 1.4 Cu–O (2.26 Å) bonds per nm², besides 8.5 H···O (1.70 to 1.99 Å) hydrogen bonds, for the two new faces together.", "The slab is bare and stoichiometric. A learned potential (PET-OMat) chose its cut and starting positions, from which r²SCAN+rVV10 relaxed it, with its middle held.", "The remaining notes are on the crystal's structure and ground state.", "r²SCAN binds monovalent Cu in oxides too weakly against divalent Cu and the metal, by about 0.1 eV for each Cu atom in our test against measurement. So it makes Cu₂O unstable against CuO and Cu, though the real one is stable.", "Without a U, the gap in r²SCAN+rVV10 of a compound with moments on an open d shell can be several times too narrow.", "r²SCAN+rVV10 can choose the wrong magnetic order, or give one to a crystal that really has none."], "caution": "Some of these results are doubtful; see the notes after them.", "structure": {"cell": {"a": 7.166, "b": 8.143, "c": 9.439, "alpha": 83.87, "beta": 79.03, "gamma": 76.42}, "sites": [["Cu", "2i", 0.2109, 0.2045, 0.4143], ["H", "2i", -0.0373, 0.6109, 0.9186], ["H", "2i", 0.0736, 0.7248, 0.7169], ["H", "2i", 0.0886, 0.8919, 0.6164], ["H", "2i", 0.1034, 0.4938, 0.8058], ["H", "2i", 0.2105, 0.4931, 0.2719], ["H", "2i", 0.3107, 0.6398, 0.8959], ["H", "2i", 0.3469, 0.2575, 0.8649], ["H", "2i", 0.3882, 0.6719, 0.0303], ["H", "2i", 0.409, 0.113, 0.1005], ["H", "2i", 0.3806, 0.3609, 0.1839], ["H", "2i", 0.3429, 0.4696, 0.6151], ["H", "2i", 0.464, 0.58, 0.3202], ["H", "2i", 0.4845, 0.6919, 0.5875], ["H", "2i", 0.4694, 0.8485, 0.4678], ["C", "2i", 0.0178, 0.9588, 0.069], ["C", "2i", 0.1092, 0.1446, 0.8572], ["C", "2i", 0.1137, 0.2109, 0.7031], ["C", "2i", 0.1788, 0.983, 0.126], ["C", "2i", 0.2649, 0.8718, 0.2458], ["C", "2i", 0.2527, 0.1764, 0.9222], ["C", "2i", 0.287, 0.0957, 0.0561], ["O", "2i", 0.0534, 0.7817, 0.6213], ["O", "2i", 0.0956, 0.5864, 0.8679], ["O", "2i", 0.1166, 0.363, 0.6696], ["O", "2i", 0.132, 0.1027, 0.6099], ["O", "2i", 0.2501, 0.3751, 0.2486], ["O", "2i", 0.2912, 0.7139, 0.2363], ["O", "2i", 0.3222, 0.9397, 0.3383], ["O", "2i", 0.4156, 0.6789, 0.9251], ["O", "2i", 0.4313, 0.5159, 0.6566], ["O", "2i", 0.4725, 0.2001, 0.4461]], "relaxed_in": "r²SCAN+rVV10", "starting_structure": "a measured one from the Crystallography Open Database", "slab": {"atoms": 320, "thickness_A": 18.6, "surface_cell": {"a": 7.17, "b": 19.74, "gamma": 94.9}}}, "values": {"surface_energy_J_per_m2": null, "ionisation_energy_eV": null, "electron_affinity_eV": null}, "ground_state": {"method": "r²SCAN+rVV10", "program": "dft", "energy_above_hull_meV_per_atom": 99, "magnetic_order": "ferromagnetic", "kind_of_order_is_decided_in_this_method": false}, "notes_on_the_results": {"notes": ["More than 3.5 Å below the face, neighbouring atoms move 0.5 Å against each other as the slab relaxes, so it may no longer be a piece of this crystal. So its figures are unreliable, and none is given as a value.", "The remaining notes are on the crystal's structure and ground state.", "The crystal's relaxation moved far from the starting structure.", "Its volume ends 11% smaller than in the measured structure from which it began. The calculation leaves out thermal and zero-point expansion.", "The magnetic order is undecided, since the lowest states are too close to rank with confidence.", "The gap depends on the order: in r²SCAN+rVV10 and on the same k-points, another state, with opposed spins and no net moment, has a gap that is 0.09 eV wider."], "on_the_method": {"known_error": "None applies, since it gives no value."}}, "run_times": {"this_property": ["The learned potential PET-OMat, first guess at the structure, which DFT may not use (64 atoms): 33 s on 4 vCPUs (AMD EPYC).", "The learned potential PET-OMat, screening and relaxations of candidate slabs, 6 runs: from 10 s (at most 96 atoms) to 41 min (at most 200 atoms, 14 faces) on 16 vCPUs (AMD EPYC), summing to 63 min.", "r²SCAN+rVV10 relaxation in a fixed cell, 8 runs (spin-polarised, cell with vacuum): from 2.1 min (128 atoms, 6 k-points, 13 steps) to 5.8 min (320 atoms, 3 k-points, 12 steps) on 16 vCPUs (AMD EPYC), summing to 24 min.", "r²SCAN+rVV10 single point, 14 runs (spin-polarised): from 12 s (64 atoms, 24 k-points) to 3.2 min (320 atoms, 6 k-points, cell with vacuum) on 16 vCPUs, summing to 16 min.", "r²SCAN+rVV10 single point with band energies, 5 runs (spin-polarised): from 17 s (64 atoms, 18 k-points, bands at 1 k-point) to 5.8 min (320 atoms, 6 k-points, bands at 11 k-points, cell with vacuum) on 16 vCPUs (AMD EPYC), summing to 16 min.", "HSE06 single point with band energies (64 atoms, 18 k-points, bands at 1 k-point, spin-polarised): 57 s on 32 vCPUs (AMD EPYC).", "HSE06 single point, 3 runs (128 atoms, 4 k-points, spin-polarised, cell with vacuum): 2.6 to 4.1 min each on 16 vCPUs (AMD EPYC), summing to 9.9 min.", "Together these used 35 vCPU-hours.", "These runs were for 4 cuts of its faces together."]}}